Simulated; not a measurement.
{"formula": "Rh5ZnGa4", "space_group": "P4/mmm", "property": "orbital make-up of the electronic states", "method": {"name": "r²SCAN, with Löwdin's projections of the states", "program": "our DFT code", "known_error": "In our tests on 61 crystals, our DFT code and VASP agreed within 0.05 eV on a centre and 1 point on a share nine times in ten, but another choice of orbitals often changes a share by 10 to 60% of itself, and typically moves a centre by 0.1 eV, or by 0.3 for an early metal's d and 0.7 for a metal's p."}, "notes": ["Our DFT code projects the states on free atoms' orbitals, made orthogonal by Löwdin's method, and our own script averages over energy, so counts and shares are approximate.", "A shell's centre is the mean energy of the middle 80% of its filled states, over all its element's atoms, and its marks are the means around their 10% and 90% points. Its count includes its share of the bonds, so a formally empty shell has one too.", "In our tests against measurement (in arXiv:1505.05245 and arXiv:2007.11150), r²SCAN put the d states of Zn and Cd 1.6 to 3.2 eV too high.", "Energies are from the Fermi level, and states are counted down to −12 eV, or −17 for Zn 3d, Ga 4s and Ga 4p. A shell may have gaps between its marks, so its centre is a mean and needn't be a level. Weight in a distant band can pull a mark far out, and the centre too.", "Densities of states are of both spins, and are converged to about 5%, except beside narrow peaks and in dips. Those at the Fermi level are averaged over about 0.1 eV, so beside a steep edge they take in its tail.", "The rest of the states lies in shells that aren't named, such as most elements' outer s, or in no orbital, as between the atoms. Most metals' empty p shells aren't projected on, so their neighbours' counts and shares take in part of that weight."], "structure": {"cell": {"a": 2.997, "c": 14.986}, "sites": [["Rh", "1a", 0, 0, 0], ["Rh", "2g", 0, 0, 0.1992], ["Rh", "2g", 0, 0, 0.3972], ["Zn", "1d", 0.5, 0.5, 0.5], ["Ga", "2h", 0.5, 0.5, 0.101], ["Ga", "2h", 0.5, 0.5, 0.3037]], "relaxed_in": "r²SCAN", "starting_structure": "a calculated one from the Open Quantum Materials Database"}, "values": {"filled_shells": {"Rh 4d": {"electrons_per_atom": 8.5, "centre_eV": -2.97, "lower_mark_eV": -5.6, "upper_mark_eV": -1.3}, "Zn 3d": {"electrons_per_atom": 10.0, "centre_eV": -7.25, "lower_mark_eV": -7.6, "upper_mark_eV": -6.4}, "Ga 4s": {"electrons_per_atom": 1.0, "centre_eV": -8.14, "lower_mark_eV": -10.3, "upper_mark_eV": -4.9}, "Ga 4p": {"electrons_per_atom": 2.1, "centre_eV": -4.76, "lower_mark_eV": -8.7, "upper_mark_eV": -1.7}}, "states_at_the_fermi_level_per_eV_per_atom": 0.18, "mean_states_per_eV_per_atom_in_ranges_from_the_fermi_level": {"−1.5 to 0 eV": 0.44, "−0.3 to 0 eV": 0.19, "0 to 0.3 eV": 0.22, "0 to 1.5 eV": 0.41}, "shares_at_the_fermi_level_percent": {"Rh 4d": 63, "Ga 4p": 19, "Ga 4s": 8, "the rest": 9}, "states_at_the_fermi_level_per_eV_per_atom_of_its_element": {"Rh 4d": 0.23, "Zn 3d": 0.008, "Ga 4s": 0.038, "Ga 4p": 0.088}}, "ground_state": {"method": "r²SCAN", "program": "our DFT code", "energy_above_hull_meV_per_atom": 15, "magnetic_order": "none"}, "notes_on_the_results": {"notes": ["Within 1.5 eV of the Fermi level the density of states, per eV and atom and averaged over about 0.1 eV, is highest (1.19) at the lower end of that range. Within 1.5 eV of the Fermi level it is lowest (0.18) at the Fermi level."]}, "run_times": {"this_property": ["Our DFT code, r²SCAN single point with density of states (10 atoms, 432 k-points, 2,420-point k-mesh for the density of states): 18 s on 16 vCPUs (AMD EPYC)."]}}